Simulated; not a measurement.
{"formula": "AgAlS2", "space_group": "I-42d", "property": "band gap", "method": {"name": "HSE06, without phonons or spin–orbit coupling, but for the values that name the coupling", "program": "dft", "known_error": "In our tests on 80 compounds of Cu or Ag, HSE06 missed the measured gap by 0.35 eV on average, and was usually too narrow."}, "notes": ["Coordinates of k are in the reciprocal axes of the conventional cell."], "values": {"band_gap_eV": 3.16, "gap_type": "direct", "valence_top_at": "Γ", "conduction_bottom_at": "Γ", "least_direct_gap_eV": 3.16, "band_gap_with_spin_orbit_eV": 3.15}, "measured": ["The measured band gap is 3.19 eV, the energy of the direct band-edge exciton, at 300 K, by thermoreflectance spectroscopy, on a single crystal, taken here to be of the form with space group I-42d (Ho and Pan, AIP Advances, 2012).", "A measured gap includes the effects of vibrations and of spin–orbit coupling, which usually narrow it, and an optical one is lower again by the exciton's binding. Where the gap is indirect, a value that isn't said to be direct or indirect may be the lowest direct gap.", "Measured: band gap 3.13 eV (single crystal, room-temperature gap).", "Measured: band gap 3.19 eV (single crystal, 300 K, thermoreflectance).", "Measured: band gap 3.13 eV (chalcopyrite)."], "structure": {"cell": {"a": 5.73, "c": 10.345}, "sites": [["Ag", "4a", 0, 0, 0], ["Al", "4b", 0, 0, 0.5], ["S", "8d", 0.2952, 0.25, 0.125]], "relaxed_in": "r²SCAN", "starting_structure": "a calculated one from the Open Quantum Materials Database"}, "ground_state": {"method": "r²SCAN", "program": "dft", "energy_above_hull_meV_per_atom": 0, "band_gap_eV": 2.5, "magnetic_order": "none"}, "notes_on_the_results": {"notes": ["The valence bands are as high at a point near k = (0.57, 0, 0), to within 0.01 eV.", "The gap with spin–orbit coupling is HSE06's, less the 0.01 eV that the coupling takes from the gap in r²SCAN on this structure.", "The remaining notes are on the crystal's structure and ground state.", "The crystal's relaxation began in space group Cc with 8 atoms in the primitive cell, and ended within 0.03 Å of the higher symmetry of space group I-42d."]}, "run_times": {"this_property": ["HSE06 single point with band energies (8 atoms, 60 k-points, bands at 7 k-points): 27 s on 16 vCPUs (AMD EPYC).", "r²SCAN+SOC single point with band energies (8 atoms, 60 k-points, with a search for the band edges over many further k-points): 20 s on 16 vCPUs (AMD EPYC).", "Together these used 13 vCPU-minutes.", "Of these, the runs added for a study of the band edges with spin–orbit coupling (methods run: r²SCAN+SOC) used 5.3 vCPU-minutes.", "A calculation may also rest on runs that weren't added for it."]}}